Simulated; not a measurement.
{"formula": "Ti5NbSn2", "space_group": "I4/mmm", "property": "electric field gradients and quadrupole couplings", "method": {"name": "r²SCAN", "program": "dft", "known_error": "In our tests on 74 crystals, none a known magnet or with a U, 83 quadrupole couplings lay typically 10% from the measured ones, but small ones can be far off, and in four salts with nearly degenerate d orbitals Fe's Mössbauer splittings were mostly 1.6 to 3 times too large."}, "notes": ["The gradients are for atoms at rest. Vzz is the tensor's principal value of largest size. A coupling is the size of eQVzz/h, for the isotope's tabulated quadrupole moment Q (Stone, IAEA, INDC(NDS)-0833, 2021). A site's number counts its element's sites in the structure's order.", "Spin–orbit coupling is left out, which can move the gradients at and beside Sn. In our tests it moved some heavy elements' by next to nothing, and Bi's in Bi₂Se₃ by over half.", "The gradients are those of the magnetic state, whose order, uneven filling of the orbitals or slight distortion can give a site a gradient or an asymmetry that the structure's symmetry forbids. Where it makes a site's atoms differ, the largest is given. An NQR line leaves out the hyperfine field of that order, which would split it.", "The remaining notes are on the crystal's structure and ground state.", "r²SCAN can give a metal moments that are too large, or that the real one lacks, and can choose the wrong order."], "caution": "Some of these results are doubtful; see the notes after them.", "values": {"sites": {"Ti1": {"Vzz_1e21_V_per_m2": 5.13, "asymmetry": 0.04, "isotope": "49Ti", "quadrupole_coupling_size_MHz": 30.6, "highest_NQR_line_MHz": 6.56}, "Ti2": {"Vzz_1e21_V_per_m2": 1.75, "asymmetry": 0.65, "isotope": "49Ti", "quadrupole_coupling_size_MHz": 10.4, "highest_NQR_line_MHz": 2.14}, "Nb": {"Vzz_1e21_V_per_m2": 7.37, "asymmetry": 0.01, "Vzz_axis": "along c (towards a neighbouring Sn)", "isotope": "93Nb", "quadrupole_coupling_size_MHz": 57.0, "highest_NQR_line_MHz": 9.5}, "Sn": {"Vzz_1e21_V_per_m2": -10.3, "asymmetry": 0.07}}}, "structure": {"cell": {"a": 4.872, "c": 12.255}, "sites": [["Ti", "2a", 0, 0, 0], ["Ti", "8g", 0, 0.5, 0.1181], ["Nb", "2b", 0, 0, 0.5], ["Sn", "4e", 0, 0, 0.2501]], "relaxed_in": "r²SCAN", "starting_structure": "a calculated one from the Alexandria database"}, "ground_state": {"method": "r²SCAN", "program": "dft", "energy_above_hull_meV_per_atom": 82, "magnetic_order": "antiferromagnetic"}, "notes_on_the_results": {"notes": ["By Löwdin's projections, Nb's d orbitals hold 4.61 electrons, and dxy + dx²−y² − (dxz + dyz)/2 − dz² is +0.07, with z along the axis of Vzz. These counts move charge from anions to cations, so they compare only between sites with like neighbours, and to about 0.03 electron. A positive imbalance makes Vzz more positive, but uneven p orbitals, which aren't counted, often outweigh it.", "At Ti1, Ti2 and Sn, a coarser mesh of k-points may change the gradient by up to a quarter, or by 0.04 × 10²¹ V/m² where it is small.", "The remaining notes are on the crystal's structure and ground state.", "Another structure of this formula, one from OQMD in space group P-4m2, lies 53 meV per atom below the crystal."]}, "run_times": {"this_property": ["r²SCAN single point with electric field gradients, 2 runs (16 atoms, spin-polarised): 46 s (300 k-points) and 2.0 min (672 k-points) on 16 vCPUs (Intel Xeon).", "r²SCAN single point (16 atoms, 288 k-points, spin-polarised): 63 s on 16 vCPUs (Intel Xeon).", "Together these used 61 vCPU-minutes."]}}